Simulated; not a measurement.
{"formula": "FePaV2O8", "space_group": "Cm", "property": "refractive index and optical absorption", "method": {"name": "r²SCAN+U by independent particles, moved to HSE06's gap, without excitons, local fields, phonons or spin–orbit coupling", "program": "dft", "known_error": "We have no test on magnets, and in our tests on 54 other crystals with direct gaps over 1.2 eV, it missed the refractive index measured below the gap by 3% on average."}, "notes": ["HSE06 can hold up moments and open a false gap in a compound that is really a metal, as many with one d electron or a mixed valence are.", "The onsets share the error of HSE06's gap. In our tests on 44 magnetic insulators of 3d metals, HSE06 missed the measured gap, mostly an edge of absorption, by 0.7 eV on average, and was usually too wide.", "Coordinates of k are in the reciprocal axes of the conventional cell.", "The remaining notes are on the crystal's structure and ground state.", "Few compounds of Pa have been made, so a missing competing phase is likelier than usual.", "In our tests on oxides, the gap in r²SCAN with a U missed measured ones by 0.5 eV on average, and was about as often too wide as too narrow.", "r²SCAN+U can choose the wrong magnetic order, or give one to a crystal that really has none.", "With a U, an order of the d orbitals can distort a crystal far more than it really does."], "caution": "Some of these results are doubtful; see the notes after them.", "values": {"refractive_index_at_long_wavelengths": 2.16, "electronic_permittivity": 4.64, "refractive_index_at_589_nm": 2.29, "refractive_index_at_589_nm_by_polarisation": {"along b": 2.22, "at 12° from a": 2.22, "at 14° from c": 2.43}, "birefringence_at_long_wavelengths": 0.202, "birefringence_at_589_nm": 0.211, "abbe_number": null, "onset_of_direct_absorption_at_1_per_μm_eV": 2.01, "onset_above_band_gap_eV": 0.11, "onset_of_direct_absorption_at_10_per_μm_eV": 2.42, "direct_absorption_at_589_nm_per_μm": 1.3, "efficiency_of_an_ideal_solar_cell_0.5_μm_thick_by_direct_absorption_percent": 15.6}, "structure": {"cell": {"a": 9.161, "b": 6.157, "c": 5.891, "beta": 92.04}, "sites": [["Fe", "2a", 0, 0, 0], ["Pa", "2a", 0.0019, 0, 0.4845], ["V", "2a", 0.3649, 0, 0.8341], ["V", "2a", 0.6294, 0, 0.1401], ["O", "2a", 0.1753, 0, 0.7887], ["O", "2a", 0.3963, 0, 0.1087], ["O", "2a", 0.6332, 0, 0.8655], ["O", "2a", 0.8351, 0, 0.2216], ["O", "4b", 0.0989, 0.2219, 0.2656], ["O", "4b", 0.4137, 0.2605, 0.7286]], "relaxed_in": "r²SCAN+U (U = 2.5 eV on Fe and 1 eV on V)", "starting_structure": "a calculated one from the Alexandria database"}, "ground_state": {"method": "r²SCAN+U", "program": "dft", "energy_above_hull_meV_per_atom": 178, "magnetic_order": "ferrimagnetic", "kind_of_order_is_decided_in_this_method": false}, "notes_on_the_results": {"notes": ["Every transition is moved up by 1.23 eV, which makes the least direct gap 2.00 eV, as in HSE06. The band gap in HSE06 is 1.90 eV, and without phonons nothing is absorbed between the two.", "The transition across r²SCAN+U's least direct gap, at a point near k = (0.99, 0, −0.26), is weak: its Kane energy 2|p|²/m is 0.02 eV, as a mean over polarisations. No transition at that point up to 3.0 eV higher has a mean Kane energy of 1 eV.", "Some polarisation reaches 1 per μm at 2.00 eV, and at 2.31 eV all of them do, a spread of 0.31 eV. The first polarisation lies along b and the last nearly perpendicular to the ab plane, 90° apart. In between, the strongest absorption falls back to 1.8 per μm, at 2.28 eV.", "Up to 9 eV, the mean ε₂, smoothed by 0.1 eV, has peaks of 0.89 at 2.4 eV, 1.2 at 3.4 eV, 1.0 at 3.9 eV and 5.2 at 7.6 eV.", "Light of 589 nm lies above the direct gap, so the index there is the real part of a complex one, which we haven't tested and which can change fast with the wavelength. The mean index doesn't rise from 656 nm to 486, where it is 2.27 and 2.11, so it has no Abbe number.", "Sunlight (AM1.5G) offers 17.0 mA/cm² above the band gap of 1.90 eV, of which a film 500 nm thick on a mirror, with no reflection at its front, absorbs 10.7 by direct transitions. With only the radiative loss of a perfect absorber with that gap, a film's efficiency would be 15.6%. That is as uncertain as the absorption near the edge.", "The shift exceeds the gap that it corrects, so the strength of the absorption near the edge is uncertain. Where that absorption is strong, the index is uncertain too, even at long wavelengths. In a magnet one shift for all transitions is crude, and those within an ion's own shell, which colour many such crystals, are missing. If p, d or f levels of Pa form a band edge, spin–orbit coupling mixes them, which can brighten a weak or forbidden transition, though not one that parity forbids, and can shrink the spread between polarisations. r²SCAN+U misplaces the f levels of Pa, so the transitions from or to them are unreliable.", "The remaining notes are on the crystal's structure and ground state.", "The crystal's relaxation moved far from the starting structure.", "The crystal's relaxation began in space group P-3m1 with 12 atoms in the primitive cell, and didn't keep that symmetry.", "Against the structure on which the magnetic orders were first compared, the lowest one's relaxation strains the crystal by up to 1.6% and shifts atoms by up to 0.15 Å."]}, "run_times": {"this_property": ["HSE06 single point with band energies (12 atoms, 48 k-points, bands at 8 k-points, spin-polarised): 6.5 min on 16 vCPUs (Intel Xeon).", "r²SCAN+U single point with independent-particle optics, 2 runs (12 atoms, 576 k-points, spin-polarised): 1.9 min (1 k-point for the optics, 43 empty bands) and 10 min (64 empty bands, k·p interpolation between the k-points) on 16 vCPUs (Intel Xeon).", "Together these used 4.9 vCPU-hours."]}}